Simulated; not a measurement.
{"formula": "KTiO(AsO4)", "space_group": "Pna2_1", "property": "the electronic and static permittivities, Born charges and optical vibrations at Γ", "method": {"name": "the dielectric response, starting from the crystal as relaxed in HSEsol", "program": "our DFT code", "run_in": "HSEsol", "as_run": ["Our DFT code calculated the response to a field and the vibrations at Γ by perturbation theory in HSEsol, for the relaxed crystal. The force constants come from a coarser k-mesh than usual, and are corrected by the change that r²SCAN shows between the two."], "by_quantity": ["birefringence: HSEsol, of the electrons alone, at long wavelengths; in size", "refractive index: HSEsol, of the electrons alone, at long wavelengths"], "in_general": "Perturbation theory gives the electronic permittivity and, except in most magnets, the Born charges. Where it can't take the ground state's functional, another stands in. Harmonic vibrations give the ions' part. Against measurements, r²SCAN's electronic permittivity was typically 5% off (HSE06's 2%), at worst 31% high or 66% low, and the top frequency 3%. Across 120 crystals, r²SCAN's static permittivity was typically 4% off below 20, and 21% above. Our DFT code gives the electrons' response and force constants. A repeat uses VASP. Our own scripts take slopes where runs give only forces or Berry phases, impose symmetry and sum rules, find the modes, and apply Gonze and Lee's formulas."}, "notes": ["Our DFT code calculated the response to a field and the vibrations at Γ by perturbation theory in HSEsol, for the relaxed crystal. The force constants come from a coarser k-mesh than usual, and are corrected by the change that r²SCAN shows between the two."], "structure": {"cell": {"a": 13.041, "b": 6.532, "c": 10.691}, "sites": [["K", "4a", 0.1086, 0.2024, 0], ["K", "4a", 0.1269, 0.7786, 0.2567], ["Ti", "4a", 0.1274, 0.5069, 0.5593], ["Ti", "4a", 0.2456, 0.7669, 0.8114], ["As", "4a", 0.0022, 0.3324, 0.3037], ["As", "4a", 0.181, 0.0091, 0.5527], ["O", "4a", 0.0066, 0.5356, 0.6696], ["O", "4a", 0.0136, 0.5007, 0.4187], ["O", "4a", 0.099, 0.8231, 0.8263], ["O", "4a", 0.1065, 0.1836, 0.2857], ["O", "4a", 0.1065, 0.2103, 0.582], ["O", "4a", 0.1076, 0.8077, 0.5177], ["O", "4a", 0.2172, 0.5633, 0.6755], ["O", "4a", 0.2198, 0.4555, 0.4257], ["O", "4a", 0.2391, 0.5409, 0.9304], ["O", "4a", 0.2415, 0.4677, 0.1751]], "relaxed_in": "HSEsol", "starting_structure": "a measured one from the Crystallography Open Database"}, "values": {"electronic_permittivity": 3.25, "static_permittivity": 17.1, "refractive_index": 1.803, "birefringence": 0.096, "lowest_optical_vibration_at_Γ_in_cm⁻¹": 43, "highest_vibration_at_Γ_without_the_longitudinal_shift_in_cm⁻¹": 978, "highest_vibration_at_Γ_with_the_longitudinal_shift_in_cm⁻¹": 980}, "notes_on_the_results": {"notes": ["Electronic permittivity ε∞, with the ions held: 3.12 along a, 3.16 along b and 3.47 along c, with a mean of 3.25. Well below the gap and above the vibrations, the mean gives a refractive index of 1.803, and the birefringence is 0.096.", "Born charges in e, as means over directions, with their range over an element's sites: K +1.23 to +1.24, Ti +5.50 to +5.79, As +3.82 to +3.86, O −2.73 to −1.94.", "Static permittivity, with the ions free and the cell held: 12.3 along a, 14.2 along b and 24.9 along c, with a mean of 17.1. Of the 13.9 that the ions add to the mean, 1.48 comes from the vibration at 225 cm⁻¹ (kinetic energy 73% O, 15% As and 12% Ti) and 1.39 from that at 177 cm⁻¹ (45% O, 37% Ti and 14% As). The lowest vibration that adds 0.1 or more is at 43 cm⁻¹ (51% O, 22% As and 22% Ti), and adds 0.17. The polar vibrations' mean frequency, weighted by what each adds and taken over inverse squares, is 146 cm⁻¹.", "Optical vibrations at Γ, without the longitudinal shift, run from 43 to 978 cm⁻¹, and number 189. The lowest one's kinetic energy is 51% O, 22% As and 22% Ti, and the highest one's 86% O and 12% As. With the field that a long polar wave brings, the highest frequency in any direction is 980 cm⁻¹."]}, "run_times": {"this_calculation": ["Our DFT code, HSEsol DFPT Γ-point phonons with their ground state (64 atoms, 4 k-points): 2.8 h on 32 vCPUs (AMD EPYC).", "Our DFT code, r²SCAN DFPT Γ-point phonons with their ground state, 2 runs (64 atoms): 3.1 min (4 k-points) and 8.1 min (12 k-points) on 16 vCPUs (AMD EPYC).", "Our DFT code, HSEsol single point (64 atoms, 4 k-points): 4.5 min on 16 vCPUs (AMD EPYC).", "Our DFT code, HSEsol DFPT permittivity and Born charges with their ground state (64 atoms, 4 k-points): 21 min on 32 vCPUs (AMD EPYC).", "Together these used 105 vCPU-hours."]}}